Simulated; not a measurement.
{"fragment": "cyclo[CCCCHCHCH]", "formula": "C6H3", "face": "C54-TiSi₂(131)", "about": "Part of a network of reactions for the thermal atomic layer deposition of TiSi2 on itself. The slab was cut from the crystal at rev-vdW-DF2's lattice (a = 4.805, b = 8.267, c = 8.541 Å), and is 7.5 Å thick, with its lowest 50% of atoms held and Si and Ti outermost. In rev-vdW-DF2 its surface energy is 10% above that of the lowest face that was tried, (111), at chemical potentials midway between those of the film's equilibria with its two neighbouring solids. In rev-vdW-DF2's tests of this slab with Cl, CO and an adatom, a finer k-mesh than the energies' moved an energy of adsorption by up to 0.01 eV (0.8%), a wider cell (where the site was the same) by 0.008 eV (0.5%), and more held layers by 0.01 eV (0.7%), where the percentages are of those energies' mean size. By rev-vdW-DF2's static energies this ending would take up more Si even at the film's Si-poor limit, so a lone fragment here binds to a face that would probably be partly covered. The film is taken to be this form of the crystal, though it may grow in another, or be amorphous.", "method": "Plane-wave PAW DFT. rev-vdW-DF2 made the structures and vibrations, from starts that learned potentials proposed, and r²SCAN+rVV10, optB88-vdW and RPBE are single points on those structures. optB88-vdW is close kin to rev-vdW-DF2, so their agreement shows little, and RPBE has no dispersion, so it binds large fragments too weakly. A star marks what is adsorbed. Each fragment is alone in its cell on a clean face, where a film that grows is crowded and rough. Energies are electronic, with no zero-point energy unless they say so. The slab is Ti24Si48, with its lowest 36 atoms held, in a cell of 1.11 nm² by 25 Å, with a dipole correction. Its k-mesh is 2×2 shifted for structures and 3×3 shifted for energies, which are extrapolated from a Gaussian smearing of 0.2 eV. Each energy had a search for lower electronic states. rev-vdW-DF2's also tested for a magnet, and the other methods have spin only where it found one. Free molecules and solids were relaxed in rev-vdW-DF2 too, in cells and meshes of their own, and each method has one cutoff for them and the slab. Atoms count as bonded within 1.22 times the sum of their covalent radii plus 0.1 Å, and hollows of different stacking aren't told apart. Wavenumbers are with the slab held still, so by the reduced mass the stretch of a bond to one of its atoms is too low, by up to about half where that atom is much the lighter.", "search": "The learned potential PET-MAD relaxed 112 starts, which were made by docking it at random sites. It then tried 96 changes to the lowest. Another learned potential relaxed 144 more starts. DFT relaxed 4 of the proposed structures.", "known_errors": ["Against 9 binding energies of H, O and small molecules on Ru, Rh and Ir, derived from measurements, the mean absolute error was 0.33 eV (29% of the mean size) in rev-vdW-DF2, 0.49 (43%) in r²SCAN+rVV10, 0.33 (29%) in optB88-vdW and 0.29 (25%) in RPBE. In rev-vdW-DF2, all of them were too strong. RPBE's error is mostly that of NH₃ and two alkanes, which it binds too weakly or not at all. In rev-vdW-DF2, 7 differences between them of over 0.2 eV (0.61 on average) were 25% off, and 100% had the right sign. So rev-vdW-DF2 missed our pass mark (0.2 eV and 25%, with differences under 50% off and 85% right in sign). Trends between faces are barely tested. No measured case had a halogen, a precursor or a large ligand, or was on Mo or a compound.", "A random 75 early fragments were searched again, about three times as hard and from another seed. In rev-vdW-DF2 that found a state over 0.1 eV lower (3% of a mean formation energy) in 6 of them, by at most 0.8 eV. The larger ones among them had had about 50 to 65 starts on PET-MAD, where later ones have 112."], "formation_energy_eV": {"reaction": "6 CH4(g) → cyclo[CCCCHCHCH]* + 10.5 H2(g)", "rev-vdW-DF2": 6.66, "r²SCAN+rVV10": 7.6, "optB88-vdW": 6.58, "RPBE": 8.51, "range": "1.93 eV, 26% of their mean size (1.02 eV without RPBE)", "signs": "agree"}, "in_rev-vdW-DF2": {"bonded": "C to 1 Si and 1 Ti (×2); C to 1 Ti (×2)", "bonds_to_the_slab_Å": {"C1–Si(s)": [2.02], "C1–Ti(s)": [2.29], "C2–Si(s)": [1.85], "C2–Ti(s)": [2.5], "C3–Ti(s)": [2.45], "C9–Ti(s)": [2.08]}, "own_bonds_Å": {"C1–C2": 1.44, "C2–C3": 1.42, "C3–H4": 1.1, "C3–C5": 1.41, "C5–H6": 1.09, "C5–C7": 1.4, "C7–H8": 1.09, "C1–C9": 1.41, "C7–C9": 1.41}, "bader_charge_e": -1.98, "bader_charges_e": {"C1": -0.76, "C2": -0.79, "C3": -0.18, "H4": 0.03, "C5": -0.02, "H6": 0.04, "C7": 0.0, "H8": 0.03, "C9": -0.35}, "work_function_eV": {"clean": 4.38, "with_it": 4.25}, "d_band_centre_of_the_bonded_atoms_when_clean_eV": 0.95, "largest_move_of_a_slab_atom_Å": 0.27, "wavenumbers_cm-1": "86 148 204 212 291 314 388 429 611 656 665 722 827 936 948 994 1029 1088 1148 1245 1285 1348 1452 1466 2976 3060 3077", "poses_and_their_eV_above_it_on_the_structures_mesh": [["C to 1 Si and 1 Ti (×2); C to 1 Ti (×2)", 0.0], ["C to 1 Si and 1 Ti (×3); C to 1 Ti (×3)", 0.03], ["C to 1 Si and 1 Ti (×2); C to 1 Ti (×3); C to 2 Ti", 0.06], ["C to 1 Si and 1 Ti (×2); C to 1 Ti (×2)", 0.26]], "structure_Å": "C1 0.00 0.00 0.94; C2 0.79 1.19 1.16; C3 1.82 1.12 2.14; H4 2.39 2.03 2.39; C5 1.96 -0.04 2.93; H6 2.75 -0.07 3.69; C7 1.13 -1.15 2.75; H8 1.29 -2.04 3.37; C9 0.17 -1.16 1.73; Si(s) -1.29 0.38 -0.56; Ti(s) -0.61 -1.99 -0.01; Si(s) 0.42 2.52 -0.08; Ti(s) 2.99 1.22 -0.01"}, "run_times": ["a search for a fragment's poses with the learned potential PET-MAD (81 atoms): 744 s on 16 vCPUs (AMD EPYC).", "relaxations with a learned potential, and not DFT (81 atoms): 33 s on one shared H100.", "rev-vdW-DF2 relaxation of a slab, 5 runs (72 to 81 atoms): 31 to 119 s each on 16 vCPUs (AMD EPYC, Intel Xeon).", "rev-vdW-DF2 single point on a slab, with a search for lower electronic states, 4 runs (72 to 81 atoms): 14 to 344 s each on 16 vCPUs (AMD EPYC, Intel Xeon).", "r²SCAN+rVV10 single point on a slab, with a search for lower electronic states, 2 runs (72 to 81 atoms): 104 to 633 s each on 16 vCPUs (AMD EPYC, Intel Xeon).", "optB88-vdW single point on a slab, with a search for lower electronic states, 2 runs (72 to 81 atoms): 31 to 70 s each on 16 vCPUs (AMD EPYC, Intel Xeon).", "RPBE single point on a slab, with a search for lower electronic states, 2 runs (72 to 81 atoms): 40 to 108 s each on 16 vCPUs (Intel Xeon).", "rev-vdW-DF2 force constants of an adsorbate by finite differences in the DFT code, 2 runs (81 atoms): 349 to 389 s each on 16 vCPUs (AMD EPYC, Intel Xeon)."]}